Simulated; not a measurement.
{"formula": "Rb2USnS4", "space_group": "P2/m", "property": "magnetic ordering temperature, exchange couplings and magnons", "method": {"name": "r²SCAN+rVV10 fit to collinear orders' energies, with a classical Monte Carlo", "program": "The DFT code and UppASD 6.0.2", "known_error": "Our tests had too few crystals with such spins to give its error."}, "notes": ["The couplings are from the energies of collinear orders, with the relaxed crystal held. 16 runs were made, in cells of up to 32 atoms. The k-meshes have 20 to 48 points.", "The Curie–Weiss temperature is much rougher than an ordering temperature, and can have the wrong sign where couplings compete.", "With the same couplings, quantum spins S would have mean-field and Curie–Weiss temperatures (S + 1)/S times as large as these classical ones.", "The remaining notes are on the crystal's structure and ground state.", "A partly filled 5f shell has several states in r²SCAN, and a calculation can end in one that is up to 0.1 eV per atom above the lowest, with another gap and another ranking of the magnetic orders.", "The ground state's moments on uranium are the spins alone, without the orbital moments that spin–orbit coupling brings. The real moments on uranium, and their order, may be quite different, or they may vanish.", "r²SCAN puts the filled 5f levels of uranium too high and the empty ones too low, so the real gap may be much wider than r²SCAN's.", "r²SCAN+rVV10 can choose the wrong magnetic order, or give one to a crystal that really has none."], "caution": "Some of these results are doubtful; see the notes after them.", "values": {"neel_temperature_K": null}, "structure": {"cell": {"a": 7.293, "b": 4.161, "c": 7.824, "beta": 107.29}, "sites": [["Rb", "1a", 0, 0, 0], ["Rb", "1e", 0.5, 0.5, 0], ["U", "1f", 0, 0.5, 0.5], ["Sn", "1g", 0.5, 0, 0.5], ["S", "2m", 0.2177, 0, 0.6934], ["S", "2n", 0.2453, 0.5, 0.3052]], "relaxed_in": "r²SCAN+rVV10", "starting_structure": "a calculated one from the Alexandria database"}, "ground_state": {"method": "r²SCAN+rVV10", "program": "dft", "energy_above_hull_meV_per_atom": 3, "magnetic_order": "antiferromagnetic"}, "notes_on_the_results": {"notes": ["Because of the f moments of U, none of the figures below is given as a value.", "They are fitted to E = −Σ J e·e over pairs of unit vectors, so a positive J favours parallel spins. There are 5 couplings, out to 8.4 Å, which take in those of longer bonds. Of the couplings, 1 is too small to tell from none, and taken as none. The fit misses the energies by 0.02 meV per spin, where those energies span 12 meV per spin. The spins are U 2.0 μB, by the orders' net moments. Spin–orbit coupling is left out, and the functional describes the f moments of U badly, so what follows may be far from the truth.", "The chief couplings in meV, each with the first atom's number of such neighbours and how their spins lie: U–U +5.78 (2 at 4.16 Å, parallel), −0.43 (2 at 7.29 Å, opposed), +0.09 (2 at 8.32 Å, parallel), −0.17 (4 at 8.40 Å, opposed).", "All of one atom's couplings add up to: U +13.3 meV. In such a sum each counts as positive where it favours this order. In the model, parallel spins lie 1.5 meV per spin above this order, with the structure held.", "In the model this order is stable against every small turn, so no spiral, canting or other order lies lower.", "In a classical Monte Carlo (UppASD) it orders at 15 K, against 51 K in mean field. In one direction its order has next to no stiffness, since its layers or chains are hardly coupled or since couplings cancel, and a lone layer or chain of such spins never quite orders. So the Monte Carlo's figure is only an estimate: the temperature at which the order spreads across the finite sample that was simulated, or across one of its layers. Whether and where the real crystal orders would depend on its anisotropy and on quantum fluctuations, which are left out. The Curie–Weiss temperature is +39 K for these classical spins.", "Magnons, by UppASD's linear spin-wave theory without anisotropy: their band is 25 meV wide, and long waves travel at 2.8 km/s in the fastest direction. The long waves' speed in the slowest direction couldn't be settled."]}, "run_times": {"this_property": ["r²SCAN+rVV10 single point, 16 runs (spin-polarised): from 6 s (16 atoms, 40 k-points) to 41 s (32 atoms, 20 k-points) on 16 vCPUs, summing to 5.8 min.", "UppASD, classical Heisenberg Monte Carlo temperature scan with the model's ground state and spin waves (2 spins and 10 couplings per cell, supercells of some thousands of spins): 19 s on 16 vCPUs (AMD EPYC).", "Together these used 97 vCPU-minutes."]}}